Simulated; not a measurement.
{"formula": "Y2Co17", "space_group": "R-3m", "property": "relaxed structure and formation energy", "method": {"name": "r²SCAN", "program": "dft", "known_error": "On magnetic metals in our tests, it missed measured formation enthalpies by 0.08 eV per atom and volumes by 2% on average. Its competing phases and elements may have used one too. Put on one zero, their energies agreed within 0.13 meV per atom in nine of ten, but about one magnetic run in fifty ended in another state."}, "notes": ["A learned potential took the relaxation's first steps, and DFT finished it. No distortion of lower symmetry was looked for, except any that an order of spins or orbitals brings, so the crystal may be unstable against one.", "The hull is built from a list of measured and predicted phases of these elements, in the same method. Most of those were relaxed by a learned potential and then loosely by DFT, which in a few left the potential's cell as it was.", "In our tests the cohesive energies of 22 transition metals missed by 0.4 eV per atom on average, and a compound carries its elements' errors in proportion.", "The states at the Fermi level are averaged over about 0.1 eV.", "A label such as Co1 counts that element's sites, in the structure's order.", "r²SCAN puts the magnetic metals Cr, Fe and Co too low in energy beside many of their compounds, so one that has been made can seem unstable, most of all where that element is among its competing phases. In our tests, the formation energies of CoSb, Co₂P, Zr₂Co, HfCo₂, FeGe, FeSi and Cr₃Si lay about 0.1 to 0.2 eV per atom above measured ones, but those of Pt's alloys with Cr or Fe (CrPt₃, FePt, FePt₃ and Fe₃Pt) lay about as far below.", "r²SCAN can give a metal moments that are too large, or that the real one lacks, and can choose the wrong order."], "values": {"formation_energy_eV_per_atom": -0.07, "energy_above_hull_meV_per_atom": 0, "cohesive_energy_eV_per_atom": 4.73, "band_gap_eV": 0.0, "states_at_fermi_level_per_eV_per_atom": 0.89, "unenhanced_sommerfeld_coefficient_mJ_per_K2_per_mol_of_atoms": 2.09, "density_g_per_cm3": 8.21, "volume_Å3_per_atom": 12.56, "magnetic_order": "ferromagnetic", "kind_of_order_is_decided_in_this_method": true, "net_moment_μB_per_formula_unit": 28.73, "dimensions_of_bonding": 3, "is_polar": false, "nearest_neighbours_Å": {"Co–Co": 2.28, "Y–Co": 2.95}, "neighbours": {"Y": "19 Co at 2.95 to 3.21 Å", "Co1": "13 Co at 2.28 to 2.66 Å and 1 Y at 3.02 Å", "Co2": "10 Co (4 at 2.37, 4 at 2.38 and 2 at 2.54 Å) and 2 Y at 3.21 Å [icosahedron]", "Co3": "10 Co at 2.37 to 2.66 Å and 2 Y at 2.95 Å [distorted icosahedron]", "Co4": "9 Co at 2.38 to 2.57 Å and 3 Y (1 at 2.98, 1 at 3.11 and 1 at 3.14 Å) [distorted icosahedron]"}, "shortest_distances_of_other_pairs_Å": {"Y–Y": 3.78}, "lowest_mixture_of_other_formulas": [{"formula": "YCo11", "space_group": "I4_1/amd", "share_of_atoms": 0.884, "formation_energy_eV_per_atom": -0.06, "structure_is_from": "our own calculations"}, {"formula": "Y3Co8", "space_group": "Im-3m", "share_of_atoms": 0.116, "formation_energy_eV_per_atom": -0.14, "structure_is_by_analogy": true}], "energy_above_that_mixture_meV_per_atom": 0}, "measured": ["Measured: band gap 0 eV (Th2Zn17 type, metallic, no gap).", "Measured on Y2Co17 (Th2Ni17 type, P63/mmc): density 8.003 g/cm³ (X-ray density).", "Measured on Y2Co17 (phase not stated): density 8.03 g/cm³.", "Measured: saturation moment per atom 1.42 μB (Th2Zn17 type)."], "structure": {"cell": {"a": 8.266, "c": 12.099}, "sites": [["Y", "6c", 0, 0, 0.3437], ["Co", "6c", 0, 0, 0.0943], ["Co", "9d", 0.5, 0, 0.5], ["Co", "18f", 0.2904, 0, 0], ["Co", "18h", 0.1653, 0.8347, 0.1774]], "relaxed_in": "r²SCAN", "before_relaxation": {"source": "a calculated one from the Materials Project", "space_group": "R-3m", "cell": {"a": 8.317, "c": 12.151}, "sites": [["Y", "6c", 0, 0, 0.3442], ["Co", "6c", 0, 0, 0.0965], ["Co", "9d", 0.5, 0, 0.5], ["Co", "18f", 0.2882, 0, 0], ["Co", "18h", 0.1652, 0.8348, 0.1803]]}}, "notes_on_the_results": {"notes": ["The formation energy is relative to hcp Y (ferromagnetic in r²SCAN, unlike the real metal; the moments lower it by about 40 meV per atom) and ferromagnetic fcc Co (lower in r²SCAN than its usual form).", "Another structure of this formula, one from the Materials Project in space group P6_3/mmc, lies 3 meV per atom above the crystal, which counts as a tie, and has nearly the same volume.", "The relaxed crystal is itself among the listed phases, one from the Materials Project, and the Materials Project or the COD lists a sample in its space group."]}, "run_times": {"relaxation_and_ground_state": ["r²SCAN single point, 2 runs (19 atoms): 16 s (200 k-points, light settings) and 19 s (50 k-points, spin-polarised) on 4 vCPUs (AMD EPYC).", "r²SCAN single point, 10 runs (spin-polarised): from 13 s (19 atoms, 200 k-points, light settings) to 84 s (38 atoms, 100 k-points, light settings) on 16 vCPUs (AMD EPYC), summing to 5.2 min.", "r²SCAN relaxation, 2 runs (19 atoms, 175 k-points, spin-polarised): 28 s (8 steps) and 29 s (6 steps) on 16 vCPUs (AMD EPYC).", "r²SCAN single point, 6 runs (spin-polarised, light settings): from 2.4 min (19 atoms, 200 k-points) to 14 min (38 atoms, 100 k-points) on 16 vCPUs (AMD EPYC), summing to 40 min.", "r²SCAN relaxation, with its SCF unconverged (19 atoms, 175 k-points, spin-polarised): 1.8 min on 16 vCPUs (AMD EPYC).", "r²SCAN relaxation (19 atoms, 175 k-points, spin-polarised, 2 steps): 6.2 min on 16 vCPUs (AMD EPYC).", "r²SCAN single point with band energies (19 atoms, 400 k-points, bands at 110 k-points, spin-polarised): 40 s on 16 vCPUs (AMD EPYC).", "Together these used 15 vCPU-hours."]}}